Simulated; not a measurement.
{"formula": "Ba3P2O", "space_group": "Pbam", "property": "spin–orbit splittings at the band edges", "method": {"name": "r²SCAN with spin–orbit coupling", "program": "dft", "known_error": "In our tests on 11 semiconductors with no atom heavier than tellurium, r²SCAN's split-off energies were typically 5% under the measured ones (in Carrier and Wei, arXiv:cond-mat/0403409), while its gaps are usually too narrow, and its spin splittings have had only one test against measurement (Sakano et al., arXiv:1205.3005)."}, "notes": ["The bands, and so the gap, were made self-consistent with spin–orbit coupling, with no atom moved.", "The crystal has an inversion, which with time reversal keeps every level twofold, so no band's spins are split.", "Coordinates of k are in the reciprocal axes of the conventional cell."], "caution": "The crystal's structure or ground state is in some doubt; see the notes after the results.", "structure": {"cell": {"a": 11.266, "b": 11.322, "c": 5}, "sites": [["Ba", "4g", 0.016, 0.1792, 0], ["Ba", "4g", 0.179, 0.505, 0], ["Ba", "4h", 0.2308, 0.756, 0.5], ["P", "4h", 0.0157, 0.4023, 0.5], ["P", "4h", 0.0985, 1.0133, 0.5], ["O", "4g", 0.2461, 0.2287, 0]], "relaxed_in": "r²SCAN+rVV10", "starting_structure": "a guess, made by putting other elements into another crystal's structure, and relaxing or resizing it with learned potentials"}, "values": {"r²SCAN_gap_without_the_coupling_eV": 0.74, "r²SCAN_gap_with_the_coupling_eV": 0.74, "valence_top_at": "near k = (0, 0, 0.08)", "conduction_bottom_at": "Γ", "valence_spin_splitting_meV": 0, "valence_spin_splitting_coefficient_α_eV_Å": 0, "conduction_spin_splitting_meV": 0, "conduction_spin_splitting_coefficient_α_eV_Å": 0}, "ground_state": {"method": "r²SCAN+rVV10", "program": "dft", "energy_above_hull_meV_per_atom": 0, "magnetic_order": "none"}, "notes_on_the_results": {"notes": ["Without the coupling, neither edge is a threefold level that lies clear of the other bands, so no split-off energy is given.", "The remaining notes are on the crystal's structure and ground state.", "At its size, the gap in r²SCAN+rVV10 is typically 20 to 40% too narrow, by our tests, and can be under half the real one."]}, "run_times": {"this_property": ["r²SCAN single point (24 atoms, 16 k-points): 14 s on 4 vCPUs (AMD EPYC).", "r²SCAN single point (24 atoms, 72 k-points): 12 s on 16 vCPUs (AMD EPYC).", "r²SCAN single point with band energies (24 atoms, 32 k-points, bands at 64 k-points): 22 s on 16 vCPUs (AMD EPYC).", "r²SCAN single point with band energies (24 atoms, 32 k-points, bands at 4 k-points): 29 s on 4 vCPUs (AMD EPYC).", "r²SCAN+SOC single point with band energies (24 atoms, 24 k-points, with a search for the band edges over many further k-points): 39 s on 16 vCPUs (AMD EPYC).", "Together these used 22 vCPU-minutes."]}}